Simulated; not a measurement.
{"formula": "Cs2Sn3Cl8", "space_group": "C2/m", "property": "orbital make-up of the electronic states", "method": {"name": "r²SCAN+rVV10, with Löwdin's projections of the states", "program": "our DFT code", "known_error": "In our tests on 61 crystals, our DFT code and VASP agreed within 0.05 eV on a centre and 1 point on a share nine times in ten, but another choice of orbitals often changes a share by 10 to 60% of itself, and typically moves a centre by 0.1 eV, or by 0.3 for an early metal's d and 0.7 for a metal's p."}, "notes": ["Our DFT code projects the states on free atoms' orbitals, made orthogonal by Löwdin's method, and our own script averages over energy, so counts and shares are approximate.", "A shell's centre is the mean energy of the middle 80% of its filled states, over all its element's atoms, and its marks are the means around their 10% and 90% points. Its count includes its share of the bonds, so a formally empty shell has one too.", "Energies are from the valence-band top, and states are counted down to −17 eV. A shell may have gaps between its marks, so its centre is a mean and needn't be a level. Weight in a distant band can pull a mark far out, and the centre too.", "The shares of the highest filled and the lowest empty state are means over any states that are degenerate with them. Those within 0.3 eV can differ, since a flatter band nearby can outweigh that state.", "The rest of the states lies in shells that aren't named, such as most elements' outer s, or in no orbital, as between the atoms. Most metals' empty p shells aren't projected on, so their neighbours' counts and shares take in part of that weight.", "The empty d shell of Cs isn't projected on, so the other atoms' shares take in part of that weight.", "These states are calculated without spin–orbit coupling, which would split Cs 5p and Sn 5p.", "The remaining notes are on the crystal's structure and ground state.", "The gap of a halide in r²SCAN+rVV10 is typically 25 to 35% too narrow, by our tests."], "caution": "The crystal's structure or ground state is in some doubt; see the notes after the results.", "values": {"filled_shells": {"Cs 5p": {"electrons_per_atom": 6.0, "centre_eV": -7.33, "lower_mark_eV": -7.4, "upper_mark_eV": -7.0}, "Sn 5s": {"electrons_per_atom": 1.9, "centre_eV": -4.6, "lower_mark_eV": -7.8, "upper_mark_eV": -0.2}, "Sn 5p": {"electrons_per_atom": 1.4, "centre_eV": null, "lower_mark_eV": null, "upper_mark_eV": -2.4}, "Cl 3p": {"electrons_per_atom": 5.5, "centre_eV": -2.51, "lower_mark_eV": -4.4, "upper_mark_eV": -1.2}}, "shares_within_0.3_eV_of_the_valence_band_top_percent": {"Cl 3p": 63, "Sn 5s": 34, "Sn 5p": 1, "the rest": 3}, "shares_within_0.3_eV_of_the_conduction_band_bottom_percent": {"Sn 5p": 66, "Cl 3p": 16, "Sn 5s": 5, "the rest": 13}, "shares_of_the_highest_filled_state_percent": {"Cl 3p": 65, "Sn 5s": 33, "the rest": 2}, "shares_of_the_lowest_empty_state_percent": {"Sn 5p": 69, "Cl 3p": 8, "the rest": 23}}, "structure": {"cell": {"a": 16.086, "b": 7.507, "c": 7.803, "beta": 108.59}, "sites": [["Cs", "4i", 0.2672, 0, 0.7961], ["Sn", "2a", 0, 0, 0], ["Sn", "4h", 0, 0.2318, 0.5], ["Cl", "4i", 0.1293, 0, 0.3494], ["Cl", "4i", 0.3993, 0, 0.5358], ["Cl", "8j", 0.0964, 0.2514, 0.8649]], "relaxed_in": "r²SCAN+rVV10", "starting_structure": "a calculated one from the Alexandria database"}, "ground_state": {"method": "r²SCAN+rVV10", "program": "our DFT code", "energy_above_hull_meV_per_atom": 85, "magnetic_order": "none"}, "notes_on_the_results": {"notes": ["Part of Sn 5p lies far down, among the s bands, which pull its lower mark down to −14.8 eV, and can pull its centre too, which comes out at −4.95 eV, so neither is given as a value.", "The highest energy at which Cs 5p holds most of the states is −7.23 eV, and the next band begins 0.20 eV above that.", "The remaining notes are on the crystal's structure and ground state.", "The crystal's relaxation moved far from the starting structure."]}, "run_times": {"this_property": ["Our DFT code, r²SCAN+rVV10 single point with density of states (13 atoms, 4×4×4 k-mesh, 648-point k-mesh for the density of states): 69 s on 16 vCPUs (Intel Xeon)."]}}